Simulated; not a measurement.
{"material": "amorphous SiO₂/largely crystalline HfO₂ with an oxide layer of 75% V and 25% Sr", "family": "dipole layers between amorphous silica and largely crystalline hafnia", "design": {"dopant": "V", "codopant": "Sr", "share": 25}, "added_cations_1e14_per_cm2": {"Sr": 1.81, "V": 5.44}, "method": "Learned potentials made this structure. NEP89 quenched the two films, and PET-MAD relaxed them, and then, with every mass set to 25 u, melted the middle of the stack at 5000 K, held it at 3200 K for 4.5 ps, cooled it to 1400 K in 9 ps and then to 100 K, and relaxed it. r²SCAN at 500 eV (PAW, Γ point, dipole correction) then relaxed it for up to 12 steps, towards 0.12 eV/Å. Atoms tagged 0 stayed where the potentials put them, and those tagged 2 moved as one body. The undoped stacks' and crystalline oxides' values were calculated beforehand in the DFT code, with the same PAW files. A threshold shift is the vacuum step of a blank, which is the same stack with a layer of HfO₂, less this stack's.", "check_against_measurements": "This method missed its check: for six elements, differences between mean shifts were 0.32 V off, where 0.25 was allowed and predicting no change gives 0.44. That supports a large change's direction, and not its size. The other quantities are unchecked. Measured with Sr alone, in other stacks: the most negative of five caps of unknown dose (Kirsch et al., Applied Physics Letters, 2008), whose shifts were 0.25 to 0.6 V in size (Sivasubramani et al., VLSI Symposium 2007). No measured shift was compared for V.", "limits": "There is no silicon channel, gate metal or fixed charge, and the layer was put at the interface by hand. The potentials have no explicit long-range electrostatics. PET-MAD's energies favour large dipoles more than r²SCAN's do, so it probably exaggerates differences between layers. The slab's free faces can set its gap. The melt's height is fixed by an assumed volume for each oxide, which the added thickness mostly repeats.", "note": "This is one small glass. Its step scatters from glass to glass by 0.6 to 1.2 V, depending on the layer, so only the mean of many is a prediction. A state's shares are as the DFT code divides it among the atoms, and another division would give other shares.", "zero_of_the_shifts": "The blank only adds HfO₂ to HfO₂, which should shift nothing, yet its vacuum step lies 0.26 ± 0.05 V from that of the stack with no layer, for an unknown cause. So the zero of these shifts is unsure by about that much, and those from the blank were mostly more negative than the measured ones.", "threshold_shift_of_all_cells_V": {"mean": -0.378, "standard_error": 0.071, "cells": 126, "mean_from_the_stack_with_no_layer": -0.111}, "r2SCAN": {"vacuum_step_hafnia_less_silica_eV": -0.704, "slab_gap_eV": 1.496, "highest_filled_state_shares": {"O": 0.94, "Si": 0.0, "Hf": 0.05, "V": 0.01, "Sr": 0.0}, "lowest_empty_state_shares": {"O": 0.25, "Si": 0.0, "Hf": 0.03, "V": 0.72, "Sr": 0.0}, "threshold_shift_V": -0.796, "largest_force_left_eV_per_angstrom": 0.078, "dopants": {"Sr": {"effective_coordination_number": 5.3, "oxygen_bond_angstrom": 2.534, "share_of_its_oxygens_on_Si": 0.0, "share_of_its_oxygens_on_Hf": 0.7}, "V": {"effective_coordination_number": 3.83, "oxygen_bond_angstrom": 1.716, "share_of_its_oxygens_on_Si": 0.04, "share_of_its_oxygens_on_Hf": 0.75}}, "Si_O_Si_bridges": 47, "oxygens_on_one_Si": 2, "O_O_bonds": 0}, "structure_from_the_learned_potentials": {"cell_angstrom": [10.5, 10.5, 30.0], "elements": "O Si O O O O Si O O O Si O O O Si O O Si O Si O Si O O O Si O Si Si O Si Si O O O O Si O O O O O Si O O O O O Si Si Si Si O O O O O O O O Si O O Si Si Si O O Si O Si O O Hf O Hf Hf Hf Hf O Hf O Hf Hf O O Hf O Hf O Hf O Hf O O Hf O O O Hf O Hf O O O O O O O O O O Hf O O O O O O O O O O O Hf Hf Hf O Hf O O Hf O O O O Hf O Hf O Hf O O O O O V O O O V Sr O V O V V O O O O O V Sr O O O O O", "tags": "0101000010011010010001010111010000100011110111101101010110111110100100111122112212211212121122221111122122211221212221111222122111121211122221211111111111111111111111111", "positions_angstrom": [[2.121, 7.28, 5.286], [6.681, 9.443, 9.69], [10.264, 1.556, 8.021], [5.988, 3.458, 13.277], [2.691, 8.242, 7.776], [8.355, 8.876, 6.841], [4.831, 10.38, 6.17], [0.05, 10.174, 6.061], [1.328, 1.27, 12.249], [6.27, 8.581, 8.409], [0.687, 0.964, 6.798], [1.659, 9.103, 12.114], [1.415, 2.555, 9.989], [10.127, 7.461, 5.658], [1.294, 7.658, 11.442], [0.096, 8.623, 8.073], [5.405, 4.219, 6.436], [5.239, 5.366, 10.22], [1.073, 3.748, 7.626], [0.381, 2.865, 8.781], [3.674, 9.359, 5.592], [9.082, 3.822, 11.058], [3.021, 3.514, 5.763], [8.187, 9.043, 10.113], [0.8, 4.905, 5.303], [5.588, 4.931, 13.816], [6.893, 5.852, 13.395], [6.306, 2.89, 11.806], [0.868, 6.426, 5.87], [5.705, 3.892, 10.682], [1.425, 3.586, 6.051], [3.498, 0.993, 8.393], [4.831, 1.484, 5.696], [4.603, 10.494, 7.763], [6.472, 0.571, 9.521], [6.742, 6.724, 6.679], [9.913, 8.779, 6.611], [4.023, 2.496, 7.995], [3.695, 0.781, 9.99], [2.445, 3.759, 12.131], [8.468, 1.231, 14.925], [8.567, 5.339, 11.406], [6.857, 8.356, 6.923], [3.7, 5.579, 10.648], [1.87, 6.409, 12.311], [9.611, 3.642, 9.519], [6.239, 6.467, 10.891], [1.055, 6.288, 7.489], [3.027, 5.274, 12.086], [7.434, 6.376, 11.97], [1.317, 7.613, 8.379], [9.02, 8.715, 11.449], [0.813, 2.128, 5.648], [10.189, 7.611, 11.326], [2.126, 0.716, 7.54], [0.84, 10.084, 16.914], [9.703, 10.079, 11.98], [6.137, 9.443, 5.927], [7.894, 2.796, 11.476], [1.72, 7.431, 9.913], [0.691, 10.339, 12.627], [10.383, 3.492, 11.979], [4.203, 5.454, 13.168], [5.452, 5.758, 7.05], [5.194, 0.488, 10.587], [3.242, 7.932, 6.258], [4.287, 6.706, 6.443], [5.496, 9.388, 10.863], [4.372, 2.923, 6.452], [5.309, 5.519, 8.656], [1.291, 2.752, 11.613], [7.998, 7.848, 12.386], [7.739, 7.179, 21.157], [6.643, 4.649, 16.9], [2.596, 3.389, 22.692], [4.346, 4.803, 23.178], [0.795, 5.903, 19.3], [9.563, 3.042, 20.682], [4.346, 10.05, 23.192], [6.1, 5.915, 22.898], [5.962, 8.51, 20.6], [9.595, 3.386, 22.696], [0.846, 4.801, 23.178], [2.303, 8.519, 20.444], [2.371, 2.075, 19.372], [2.596, 0.663, 22.896], [9.681, 8.394, 20.521], [4.345, 8.677, 24.664], [1.059, 0.888, 18.516], [7.842, 3.428, 24.651], [4.31, 0.742, 19.385], [2.916, 7.111, 17.39], [9.597, 2.135, 24.28], [2.595, 8.637, 22.708], [4.342, 3.431, 24.649], [0.847, 10.049, 23.192], [6.943, 4.561, 18.992], [9.222, 6.566, 19.238], [0.601, 2.406, 17.158], [7.346, 8.376, 17.335], [9.807, 4.074, 18.954], [7.848, 4.801, 23.182], [0.845, 6.235, 24.709], [7.861, 9.761, 21.062], [4.346, 0.992, 24.709], [6.093, 3.391, 22.694], [6.093, 8.638, 22.709], [0.806, 4.237, 21.011], [3.464, 2.937, 15.45], [0.846, 0.991, 24.71], [0.849, 3.43, 24.649], [0.696, 9.703, 21.024], [2.596, 7.382, 24.288], [0.926, 7.923, 18.98], [7.851, 6.235, 24.712], [9.596, 0.658, 22.901], [6.098, 0.664, 22.898], [0.785, 6.974, 21.083], [5.519, 5.05, 15.367], [6.864, 10.158, 16.455], [8.672, 9.186, 18.752], [9.597, 5.913, 22.894], [9.594, 8.635, 22.707], [4.346, 6.236, 24.708], [6.119, 3.286, 20.53], [7.844, 10.049, 23.194], [6.096, 2.139, 24.279], [7.974, 4.601, 21.086], [2.832, 3.641, 20.565], [7.803, 2.055, 20.84], [2.589, 10.01, 19.06], [2.597, 2.14, 24.278], [4.339, 9.814, 21.055], [2.595, 5.915, 22.893], [4.387, 2.186, 20.788], [4.145, 7.548, 19.854], [7.758, 0.577, 19.38], [7.846, 0.99, 24.714], [9.598, 7.381, 24.288], [0.846, 8.676, 24.664], [6.098, 7.384, 24.289], [4.555, 4.653, 21.057], [7.841, 8.675, 24.665], [6.1, 1.846, 19.042], [4.386, 0.53, 14.808], [2.533, 5.087, 19.246], [7.743, 6.037, 19.845], [10.044, 1.316, 19.76], [5.264, 8.05, 17.102], [4.918, 5.321, 17.816], [7.544, 1.231, 16.221], [9.458, 6.262, 15.176], [5.517, 1.489, 11.786], [4.361, 6.895, 18.089], [6.04, 9.856, 19.116], [10.107, 3.786, 17.261], [0.072, 9.275, 15.616], [0.431, 5.233, 17.01], [3.942, 0.965, 17.378], [6.58, 7.179, 19.064], [8.508, 1.427, 17.658], [6.233, 2.545, 16.221], [4.493, 1.794, 15.879], [3.314, 9.303, 16.209], [0.47, 10.3, 14.22], [8.995, 8.62, 15.896], [8.668, 3.976, 16.305], [0.945, 7.93, 15.271], [7.595, 6.446, 16.696]]}, "structure_after_r2SCAN": {"cell_angstrom": [10.5, 10.5, 30.0], "elements": "O Si O O O O Si O O O Si O O O Si O O Si O Si O Si O O O Si O Si Si O Si Si O O O O Si O O O O O Si O O O O O Si Si Si Si O O O O O O O O Si O O Si Si Si O O Si O Si O O Hf O Hf Hf Hf Hf O Hf O Hf Hf O O Hf O Hf O Hf O Hf O O Hf O O O Hf O Hf O O O O O O O O O O Hf O O O O O O O O O O O Hf Hf Hf O Hf O O Hf O O O O Hf O Hf O Hf O O O O O V O O O V Sr O V O V V O O O O O V Sr O O O O O", "tags": "0101000010011010010001010111010000100011110111101101010110111110100100111122112212211212121122221111122122211221212221111222122111121211122221211111111111111111111111111", "positions_angstrom": [[2.121, 7.28, 5.286], [6.668, 9.398, 9.721], [10.264, 1.556, 8.021], [6.021, 3.397, 13.231], [2.691, 8.242, 7.776], [8.355, 8.876, 6.841], [4.831, 10.38, 6.17], [0.05, 10.174, 6.061], [1.238, 1.128, 12.292], [6.27, 8.581, 8.409], [0.687, 0.964, 6.798], [1.58, 8.971, 12.196], [1.385, 2.499, 10.008], [10.127, 7.461, 5.658], [1.256, 7.55, 11.456], [0.096, 8.623, 8.073], [5.405, 4.219, 6.436], [5.224, 5.252, 10.217], [1.073, 3.748, 7.626], [0.381, 2.865, 8.781], [3.674, 9.359, 5.592], [9.048, 3.721, 11.072], [3.021, 3.514, 5.763], [8.158, 8.973, 10.158], [0.8, 4.905, 5.303], [5.57, 4.793, 13.912], [6.771, 5.821, 13.489], [6.295, 2.796, 11.769], [0.868, 6.426, 5.87], [5.704, 3.757, 10.6], [1.425, 3.586, 6.051], [3.498, 0.993, 8.393], [4.831, 1.484, 5.696], [4.603, 10.494, 7.763], [6.458, 0.526, 9.56], [6.742, 6.724, 6.679], [9.913, 8.779, 6.611], [4.023, 2.496, 7.995], [3.679, 0.756, 9.985], [2.384, 3.62, 12.203], [8.414, 0.969, 15.352], [8.488, 5.195, 11.508], [6.857, 8.356, 6.923], [3.697, 5.398, 10.716], [1.855, 6.29, 12.298], [9.616, 3.64, 9.532], [6.194, 6.333, 10.952], [1.055, 6.288, 7.489], [3.002, 5.126, 12.154], [7.368, 6.257, 12.061], [1.317, 7.613, 8.379], [8.977, 8.589, 11.492], [0.813, 2.128, 5.648], [10.15, 7.495, 11.296], [2.126, 0.716, 7.54], [0.832, 9.904, 17.148], [9.635, 9.929, 12.103], [6.137, 9.443, 5.927], [7.872, 2.653, 11.414], [1.712, 7.413, 9.918], [0.618, 10.196, 12.754], [10.324, 3.344, 12.001], [4.129, 5.269, 13.308], [5.452, 5.758, 7.05], [5.16, 0.426, 10.601], [3.242, 7.932, 6.258], [4.287, 6.706, 6.443], [5.452, 9.323, 10.857], [4.372, 2.923, 6.452], [5.309, 5.519, 8.656], [1.235, 2.616, 11.647], [7.95, 7.731, 12.407], [7.668, 6.805, 21.55], [6.541, 4.419, 17.169], [2.528, 3.018, 23.099], [4.279, 4.432, 23.585], [0.717, 5.521, 19.732], [9.487, 2.691, 21.097], [4.278, 9.679, 23.598], [6.033, 5.544, 23.304], [5.926, 8.156, 20.998], [9.527, 3.014, 23.103], [0.778, 4.43, 23.585], [2.212, 8.159, 20.839], [2.268, 1.758, 19.748], [2.528, 0.292, 23.302], [9.605, 8.01, 20.938], [4.277, 8.305, 25.07], [0.985, 0.552, 18.905], [7.774, 3.057, 25.057], [4.244, 0.37, 19.799], [2.831, 6.846, 17.724], [9.529, 1.763, 24.687], [2.528, 8.266, 23.115], [4.275, 3.06, 25.056], [0.779, 9.678, 23.598], [6.848, 4.228, 19.333], [9.127, 6.2, 19.601], [0.499, 2.088, 17.554], [7.253, 8.125, 17.743], [9.712, 3.724, 19.371], [7.78, 4.43, 23.588], [0.778, 5.864, 25.116], [7.769, 9.397, 21.464], [4.279, 0.621, 25.115], [6.026, 3.02, 23.101], [6.026, 8.267, 23.115], [0.738, 3.894, 21.41], [3.375, 2.767, 16.087], [0.779, 0.62, 25.116], [0.781, 3.058, 25.055], [0.613, 9.337, 21.43], [2.529, 7.011, 24.694], [0.846, 7.548, 19.383], [7.784, 5.864, 25.118], [9.528, 0.287, 23.307], [6.03, 0.292, 23.304], [0.697, 6.627, 21.503], [5.61, 4.742, 15.479], [6.76, 9.862, 16.795], [8.618, 8.845, 19.153], [9.53, 5.542, 23.3], [9.527, 8.263, 23.113], [4.278, 5.865, 25.114], [6.05, 2.938, 20.924], [7.777, 9.677, 23.6], [6.029, 1.768, 24.685], [7.89, 4.242, 21.468], [2.76, 3.294, 20.966], [7.736, 1.709, 21.258], [2.481, 9.678, 19.474], [2.529, 1.768, 24.684], [4.302, 9.454, 21.445], [2.527, 5.544, 23.3], [4.3, 1.832, 21.176], [4.061, 7.231, 20.193], [7.71, 0.241, 19.806], [7.779, 0.619, 25.12], [9.53, 7.01, 24.694], [0.779, 8.305, 25.07], [6.03, 7.013, 24.696], [4.492, 4.289, 21.451], [7.774, 8.304, 25.071], [6.034, 1.47, 19.472], [4.226, 0.408, 15.19], [2.479, 4.766, 19.661], [7.645, 5.672, 20.204], [9.964, 0.967, 20.156], [5.171, 7.79, 17.49], [4.837, 5.051, 18.04], [7.455, 0.938, 16.624], [9.556, 6.074, 15.771], [5.474, 1.407, 11.818], [4.264, 6.614, 18.435], [6.016, 9.48, 19.479], [10.036, 3.474, 17.682], [0.026, 9.15, 15.835], [0.407, 4.92, 17.497], [3.881, 0.615, 17.799], [6.5, 6.84, 19.443], [8.419, 1.088, 18.054], [6.156, 2.275, 16.636], [4.389, 1.568, 16.363], [3.264, 9.025, 16.506], [0.412, 10.123, 14.355], [9.008, 8.462, 16.272], [8.617, 3.74, 16.727], [0.914, 7.798, 15.521], [7.509, 6.23, 17.036]]}, "run_times": ["melt and quench of 2 cells with the learned potential PET-MAD, 64 runs (169 atoms): 2,301 to 7,429 s each on 4 vCPUs (AMD EPYC, Intel Xeon).", "r²SCAN relaxation, 128 runs (169 atoms): 111 to 795 s each on 16 vCPUs (AMD EPYC, Intel Xeon).", "HSE06 single point, 4 runs (169 atoms): 723 to 1,147 s each on 16 vCPUs (AMD EPYC, Intel Xeon)."]}